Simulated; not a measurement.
{"step": "Ir(CO)* → Ir* + CO*", "covered_by": "Si*, 24 in the cell, or 15.3 a nm²", "face": "IrSi(011)", "about": "Part of a network of reactions for the thermal atomic layer deposition of IrSi on itself. The slab was cut from the crystal at rev-vdW-DF2's lattice (a = 5.556, b = 3.295, c = 6.265 Å), and is 7.4 Å thick, with its lowest 50% of atoms held and Si outermost. In rev-vdW-DF2 it had the lowest surface energy, by only 1 to 3%, of 38 endings of 9 low-index faces that aren't polar, each in its smallest cell, at chemical potentials midway between those of the film's equilibria with its two neighbouring solids. In rev-vdW-DF2's tests of this slab with Cl, CO and an adatom, a finer k-mesh than the energies' moved an energy of adsorption by up to 0.03 eV (1.6%), and more held layers by 0.07 eV (4.1%), where the percentages are of those energies' mean size.", "method": "Plane-wave PAW DFT in our DFT code. rev-vdW-DF2 made the structures and vibrations, from starts that learned potentials proposed, and r²SCAN+rVV10, optB88-vdW and RPBE are single points on those structures. optB88-vdW is close kin to rev-vdW-DF2, so their agreement shows little. RPBE has no dispersion, so it binds large fragments too weakly, to the slab and to each other. A star marks what is adsorbed. Energies are electronic, with no zero-point energy unless they say so. PET-MAD ran with D3 dispersion. The slab is Ir48Si48, with its lowest 48 atoms held, in a cell of 1.57 nm² by 27.5 Å, with a dipole correction. Its k-mesh is 2×2 shifted for structures and 2×2 shifted for energies, which are extrapolated from a Gaussian smearing of 0.2 eV. Each energy had a search for lower electronic states. rev-vdW-DF2's also tested for a magnet, and the other methods have spin only where it found one. In a bond or a structure the slab's atoms are marked (s) and the layer's (l), and z is from the slab's highest atom under the layer alone. Atoms count as bonded within 1.22 times the sum of their covalent radii plus 0.1 Å, and hollows of different stacking aren't told apart. Wavenumbers are with the slab held still, so by the reduced mass the stretch of a bond to one of its atoms is too low, by up to about half where that atom is much the lighter. The layer is held still too, so the stretch of a heavy atom's bond to one of its light atoms can be several times too low. The layer serves as the surface. Its atoms stay near their places in the lowest arrangement found in which all touch the slab, and none of the slab's moves by over about 1.8 Å. Each energy is taken against that layer alone. Whatever the equation names is added to the whole layer. Whether such a layer would form, or last at a process's temperature, isn't tested here. Each reactant and product is at its lowest found, in a cell of its own with the whole layer.", "the_layer_alone_in_rev-vdW-DF2": {"copies_by_their_bonds": {"Si to 2 Ir and 1 Si": 7, "Si to 1 Si": 7, "Si to 1 Ir and 1 Si": 6, "Si to 1 Ir and 2 Si": 3, "Si to 2 Ir": 1}, "contacts_of_bonding_length_between_copies": {"Si–Si": 36}}, "search": "The learned potential PET-MAD began 18 scans and 40 guesses with the bonds half made, and refined the lowest. Another search began from a low pose of Ir(CO)* that DFT had relaxed, and DFT also tried pulling that apart. DFT tried only the lowest few paths, and a lower one may exist. Moves between sites are taken to be faster than the step.", "known_errors": ["Against 15 barriers of small molecules on Ru, Rh, Ir and NiAl, derived from measurements (three are those of functionals that match molecular beams, one of them RPBE), the mean absolute error was 0.41 eV (46% of the mean size) in rev-vdW-DF2, 0.50 (55%) in r²SCAN+rVV10, 0.35 (39%) in optB88-vdW and 0.16 (18%) in RPBE. On average rev-vdW-DF2 put the 7 from the gas 0.56 eV (77%) too low, the 5 splittings on the surface 0.29 eV (31%) too low and the 3 recombinations 0.28 eV (22%) too high. In rev-vdW-DF2, 29 differences between them of over 0.2 eV (0.87 on average) were 58% off, and 86% had the right sign. So rev-vdW-DF2 missed our pass mark (0.2 eV and 25%, with differences under 50% off and 85% right in sign). RPBE met it. Trends between faces are barely tested. No measured case had a halogen, a precursor or a large ligand, or was on Mo or a silicide.", "In all 26 whole reactions that were checked against tabulated enthalpies (of metal halides, carbonyls and RuO₄), all four methods put the way from the gaseous precursor to the film too far uphill, by a mean 1.6 to 1.9 eV a molecule (47% to 57% of the mean size). Their spread doesn't show this error, and how it's shared among the steps is unknown.", "That check is of clean faces. Among spectators only two values were checked, water's binding among O on Ru and CO's barrier to burning among O on Rh (with 0.44 of a layer, against the measured 0.5), and the mean absolute error was 0.18 eV (20% of the mean size) in rev-vdW-DF2, 0.33 (37%) in r²SCAN+rVV10, 0.18 (21%) in optB88-vdW and 0.27 (30%) in RPBE. These are too few for a pass.", "A lower arrangement may exist. A fragment that is no step's reactant has seldom had such a start.", "Of 161 random states and tops on covered faces, a search twice as long from another seed found one lower by over 0.1 eV for 29 (18%), by 1.12 eV at most, and only a higher one for 25. It found one for 1 of the 2 that had none.", "In 14 random cases with no spin in the narrower cells, VASP's r²SCAN+rVV10 gave the saddles' heights over their two ends within 0.008 eV of this program's on average (1.0% of their mean size), and 0.04 eV at worst."], "outcome": "On the lowest proposed path DFT couldn't converge this step's saddle, so the barrier is only an estimate, which may be too high or too low. The top is no stationary point: DFT relaxed it with its reacting coordinates held where PET-MAD's path was highest, and with springs on any other bond within the adsorbate that was about to part. ", "top_above_the_reactants_eV": {"clean": {"rev-vdW-DF2": 1.49, "r²SCAN+rVV10": 1.62, "optB88-vdW": 1.48, "RPBE": 1.63}}, "top_above_the_products_eV": {"clean": {"rev-vdW-DF2": 0.51, "r²SCAN+rVV10": 0.5, "optB88-vdW": 0.54, "RPBE": 0.52}}, "reaction_energy_eV": {"covered": {"rev-vdW-DF2": 0.23, "r²SCAN+rVV10": 0.17, "optB88-vdW": 0.27, "RPBE": 0.82, "range": "0.65 eV, 174% of their mean size (0.10 eV without RPBE)", "signs": "agree"}, "clean": {"rev-vdW-DF2": 0.98, "r²SCAN+rVV10": 1.12, "optB88-vdW": 0.94, "RPBE": 1.11}}, "in_rev-vdW-DF2": {"apart": {"Ir(CO)*": "Ir to 4 Si", "Ir*": "Ir to 6 Si", "CO*": "C to 3 Si; O to 1 Si"}, "at_the_top": {"bonds_to_the_slab_Å": {"Ir1–Si(s)": [2.36], "Ir1–Si(l)": [2.41, 2.43, 2.46, 2.5, 2.5], "Ir1–Ir(s)": [2.99], "C2–Si(l)": [1.88]}, "own_bonds_Å": {"C2–O3": 1.16}, "bader_charge_e": -1.98, "bader_charges_e": {"Ir1": -1.41, "C2": 0.48, "O3": -1.05}, "work_function_eV": {"the_layer_alone": 4.74, "with_it": 4.96}, "wavenumbers_cm-1": "106i 56 123 143 151 264 313 377 1897"}}, "notes": ["Where a top lies below the reactants or the products, the barrier is only the rise to the higher of those."], "doubts": ["Some of these results are doubtful; see the notes after them."], "notes_on_the_results": {"doubts": ["Ir(CO)* moves distant atoms of the slab or the layer by up to 0.57 Å, so its energy may include a change of the face itself.", "In rev-vdW-DF2 2 of 4 starts of Ir(CO)* didn't stay as they were. The lowest of those moved an atom of the surface by 1.8 Å, 0.67 eV below the given state, which may be short-lived.", "Ir* moves an atom of the slab or the layer by 1.0 Å, so it doesn't simply lie on the face as that was cut.", "In rev-vdW-DF2 1 of 4 starts of Ir* didn't stay as they were. The lowest of those moved an atom of the surface by 1.6 Å, 0.26 eV below the given state, which may be short-lived.", "CO* moves an atom of the slab or the layer by 1.01 Å, so it doesn't simply lie on the face as that was cut.", "The top moves an atom of the slab or the layer by 1.44 Å, so it doesn't simply lie on the face as that was cut.", "The layer itself may not last. In rev-vdW-DF2 a structure of it in which a copy rose out of contact with the slab lay 0.23 eV lower, and was set aside."]}, "run_times": ["a search for a fragment's layers with the learned potential PET-MAD (132 atoms): 5,184 s on 16 vCPUs (AMD EPYC).", "anneals by molecular dynamics, and relaxations with a learned potential, and not DFT (120 atoms): 86 s on one shared H100.", "relaxations with a learned potential, and not DFT (120 atoms): 2 s on one shared H100.", "rev-vdW-DF2 relaxation of a slab in our DFT code, 5 runs (120 atoms): 141 to 278 s each on 16 vCPUs (AMD EPYC).", "rev-vdW-DF2 single point on a slab in our DFT code, with a search for lower electronic states, 4 runs (120 to 123 atoms): 59 to 580 s each on 16 vCPUs (AMD EPYC, Intel Xeon).", "a search for a fragment's poses with the learned potential PET-MAD (123 atoms): 710 s on 16 vCPUs (AMD EPYC).", "a search for a step's saddles with the learned potential PET-MAD, 3 runs (123 atoms): 2,222 to 3,304 s each on 16 vCPUs (AMD EPYC, Intel Xeon).", "rev-vdW-DF2 search for a saddle and its ends in our DFT code, with the learned potential PET-MAD choosing the steps, 3 runs (123 atoms): 1,974 to 2,588 s each on 16 vCPUs (AMD EPYC, Intel Xeon).", "r²SCAN+rVV10 single point on a slab in our DFT code, with a search for lower electronic states, 2 runs (120 to 123 atoms): 196 to 219 s each on 16 vCPUs (AMD EPYC).", "optB88-vdW single point on a slab in our DFT code, with a search for lower electronic states, 2 runs (120 to 123 atoms): 64 to 71 s each on 16 vCPUs (AMD EPYC, Intel Xeon).", "RPBE single point on a slab in our DFT code, with a search for lower electronic states, 2 runs (120 to 123 atoms): 39 to 157 s each on 16 vCPUs (AMD EPYC, Intel Xeon).", "rev-vdW-DF2 force constants of an adsorbate by finite differences in our DFT code (123 atoms): 486 s on 16 vCPUs (AMD EPYC)."]}